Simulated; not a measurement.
{"formula": "C13H18N4O3S", "space_group": "P-1", "property": "electric field gradients and quadrupole couplings", "method": {"name": "r²SCAN+rVV10", "program": "dft", "known_error": "In our tests on 74 crystals, 83 quadrupole couplings of various elements lay typically 10% from the measured ones, and within 25% four times in five, though small ones can be far off."}, "notes": ["The gradients are for atoms at rest. Vzz is the tensor's principal value of largest size. A coupling is the size of eQVzz/h, for the isotope's tabulated quadrupole moment Q (Stone, IAEA, INDC(NDS)-0833, 2021). A site's number counts its element's sites in the structure's order.", "Our tests had no ²H, and no ¹⁴N in a molecule. Where water or a CH₃, NH₃ or NH₄ group turns, a measured coupling is an average, and can be far smaller.", "The remaining notes are on the crystal's structure and ground state.", "In a crystal of molecules, the gap in r²SCAN+rVV10 was typically 35 to 45% narrower than by G₀W₀ in our tests."], "caution": "Some of these results are doubtful; see the notes after them.", "structure": {"cell": {"a": 7.754, "b": 8.027, "c": 12.025, "alpha": 81.36, "beta": 74.3, "gamma": 82.77}, "sites": [["C", "2i", 0.0252, 0.3897, 0.2103], ["C", "2i", 0.0378, 0.1496, 0.8594], ["C", "2i", 0.1364, 0.6961, 0.7732], ["C", "2i", 0.1948, 0.2141, 0.8855], ["C", "2i", 0.2093, 0.6874, 0.8689], ["C", "2i", 0.2206, 0.7899, 0.6688], ["C", "2i", 0.3125, 0.9717, 0.3631], ["C", "2i", 0.3211, 0.4843, 0.3672], ["C", "2i", 0.327, 0.0712, 0.1541], ["C", "2i", 0.3602, 0.7665, 0.8616], ["C", "2i", 0.3717, 0.87, 0.6601], ["C", "2i", 0.4475, 0.8596, 0.756], ["C", "2i", 0.4503, 0.3539, 0.7771], ["H", "2i", -0.0103, 0.4169, 0.386], ["H", "2i", 0.0388, 0.748, 0.1819], ["H", "2i", 0.0526, 0.9012, 0.0596], ["H", "2i", 0.0839, 0.0502, 0.8027], ["H", "2i", 0.1468, 0.6144, 0.95], ["H", "2i", 0.1544, 0.3083, 0.9466], ["H", "2i", 0.1658, 0.8035, 0.5935], ["H", "2i", 0.1873, 0.0431, 0.1855], ["H", "2i", 0.2035, 0.91, 0.3498], ["H", "2i", 0.2822, 0.5324, 0.2024], ["H", "2i", 0.2562, 0.0573, 0.4296], ["H", "2i", 0.2813, 0.1116, 0.9187], ["H", "2i", 0.3296, 0.1972, 0.1055], ["H", "2i", 0.4049, 0.8739, 0.3955], ["H", "2i", 0.399, 0.9786, 0.0955], ["H", "2i", 0.4116, 0.754, 0.9379], ["H", "2i", 0.432, 0.9423, 0.5786], ["H", "2i", 0.4523, 0.4391, 0.607], ["O", "2i", 0.1171, 0.4468, 0.1146], ["O", "2i", 0.2988, 0.2941, 0.7753], ["O", "2i", 0.4843, 0.6634, 0.1401], ["N", "2i", 0.0812, 0.3988, 0.3088], ["N", "2i", 0.2309, 0.4858, 0.2877], ["N", "2i", 0.4016, 0.0636, 0.2534], ["N", "2i", 0.477, 0.5634, 0.3317], ["S", "2i", 0.2526, 0.3938, 0.506]], "relaxed_in": "r²SCAN+rVV10", "starting_structure": "a measured one from the Crystallography Open Database"}, "values": {"sites": {"C1": {"Vzz_1e21_V_per_m2": 3.07, "asymmetry": 0.91}, "C2": {"Vzz_1e21_V_per_m2": 0.75, "asymmetry": 0.35}, "C3": {"Vzz_1e21_V_per_m2": -1.25, "asymmetry": 0.79}, "C4": {"Vzz_1e21_V_per_m2": 5.36, "asymmetry": 0.14}, "C5": {"Vzz_1e21_V_per_m2": 3.7, "asymmetry": 0.17}, "C6": {"Vzz_1e21_V_per_m2": 2.98, "asymmetry": 0.2}, "C7": {"Vzz_1e21_V_per_m2": 2.95, "asymmetry": 0.06}, "C8": {"Vzz_1e21_V_per_m2": 1.98, "asymmetry": 0.98}, "C9": {"Vzz_1e21_V_per_m2": 3.18, "asymmetry": 0.17}, "C10": {"Vzz_1e21_V_per_m2": 1.95, "asymmetry": 0.51}, "C11": {"Vzz_1e21_V_per_m2": 1.71, "asymmetry": 0.45}, "C12": {"Vzz_1e21_V_per_m2": -2.75, "asymmetry": 0.82}, "C13": {"Vzz_1e21_V_per_m2": 2.08, "asymmetry": 0.9}, "H1": {"Vzz_1e21_V_per_m2": 3.2, "asymmetry": 0.22, "isotope": "2H", "quadrupole_coupling_size_MHz": 0.221, "highest_NQR_line_MHz": 0.178}, "H2": {"Vzz_1e21_V_per_m2": 2.84, "asymmetry": 0.04, "isotope": "2H", "quadrupole_coupling_size_MHz": 0.197, "highest_NQR_line_MHz": 0.149}, "H3": {"Vzz_1e21_V_per_m2": 2.83, "asymmetry": 0.03, "isotope": "2H", "quadrupole_coupling_size_MHz": 0.195, "highest_NQR_line_MHz": 0.148}, "H4": {"Vzz_1e21_V_per_m2": 2.78, "asymmetry": 0.04, "isotope": "2H", "quadrupole_coupling_size_MHz": 0.192, "highest_NQR_line_MHz": 0.146}, "H5": {"Vzz_1e21_V_per_m2": 2.74, "asymmetry": 0.04, "isotope": "2H", "quadrupole_coupling_size_MHz": 0.189, "highest_NQR_line_MHz": 0.144}, "H6": {"Vzz_1e21_V_per_m2": 2.57, "asymmetry": 0.09, "isotope": "2H", "quadrupole_coupling_size_MHz": 0.177, "highest_NQR_line_MHz": 0.137}, "H7": {"Vzz_1e21_V_per_m2": 2.88, "asymmetry": 0.08, "isotope": "2H", "quadrupole_coupling_size_MHz": 0.199, "highest_NQR_line_MHz": 0.153}, "H8": {"Vzz_1e21_V_per_m2": 2.8, "asymmetry": 0.09, "isotope": "2H", "quadrupole_coupling_size_MHz": 0.193, "highest_NQR_line_MHz": 0.149}, "H9": {"Vzz_1e21_V_per_m2": 2.78, "asymmetry": 0.09, "isotope": "2H", "quadrupole_coupling_size_MHz": 0.192, "highest_NQR_line_MHz": 0.148}, "H10": {"Vzz_1e21_V_per_m2": 2.93, "asymmetry": 0.17, "isotope": "2H", "quadrupole_coupling_size_MHz": 0.203, "highest_NQR_line_MHz": 0.161}, "H11": {"Vzz_1e21_V_per_m2": 2.61, "asymmetry": 0.06, "isotope": "2H", "quadrupole_coupling_size_MHz": 0.181, "highest_NQR_line_MHz": 0.138}, "H12": {"Vzz_1e21_V_per_m2": 2.7, "asymmetry": 0.09, "isotope": "2H", "quadrupole_coupling_size_MHz": 0.187, "highest_NQR_line_MHz": 0.144}, "H13": {"Vzz_1e21_V_per_m2": 2.68, "asymmetry": 0.07, "isotope": "2H", "quadrupole_coupling_size_MHz": 0.185, "highest_NQR_line_MHz": 0.142}, "H14": {"Vzz_1e21_V_per_m2": 2.67, "asymmetry": 0.06, "isotope": "2H", "quadrupole_coupling_size_MHz": 0.185, "highest_NQR_line_MHz": 0.141}, "H15": {"Vzz_1e21_V_per_m2": 2.66, "asymmetry": 0.08, "isotope": "2H", "quadrupole_coupling_size_MHz": 0.184, "highest_NQR_line_MHz": 0.142}, "H16": {"Vzz_1e21_V_per_m2": 2.85, "asymmetry": 0.09, "isotope": "2H", "quadrupole_coupling_size_MHz": 0.197, "highest_NQR_line_MHz": 0.152}, "H17": {"Vzz_1e21_V_per_m2": 3.01, "asymmetry": 0.1, "isotope": "2H", "quadrupole_coupling_size_MHz": 0.208, "highest_NQR_line_MHz": 0.162}, "H18": {"Vzz_1e21_V_per_m2": 2.87, "asymmetry": 0.22, "isotope": "2H", "quadrupole_coupling_size_MHz": 0.198, "highest_NQR_line_MHz": 0.159}, "O1": {"Vzz_1e21_V_per_m2": -14.2, "asymmetry": 0.32, "isotope": "17O", "quadrupole_coupling_size_MHz": 8.8, "highest_NQR_line_MHz": 2.59}, "O2": {"Vzz_1e21_V_per_m2": 15.7, "asymmetry": 0.5, "isotope": "17O", "quadrupole_coupling_size_MHz": 9.73, "highest_NQR_line_MHz": 2.79}, "O3": {"Vzz_1e21_V_per_m2": -13.1, "asymmetry": 0.4, "isotope": "17O", "quadrupole_coupling_size_MHz": 8.14, "highest_NQR_line_MHz": 2.37}, "N1": {"Vzz_1e21_V_per_m2": -10.8, "asymmetry": 0.8, "Vzz_axis": "at 78° to the line to its nearest atom, an H", "isotope": "14N", "quadrupole_coupling_size_MHz": 5.33, "highest_NQR_line_MHz": 5.06}, "N2": {"Vzz_1e21_V_per_m2": -8.61, "asymmetry": 0.89, "Vzz_axis": "at 84° to the line to its nearest atom, an H", "isotope": "14N", "quadrupole_coupling_size_MHz": 4.25, "highest_NQR_line_MHz": 4.14}, "N3": {"Vzz_1e21_V_per_m2": -10.4, "asymmetry": 0.05, "Vzz_axis": "at 90° to its shortest bond (to C)", "isotope": "14N", "quadrupole_coupling_size_MHz": 5.15, "highest_NQR_line_MHz": 3.93}, "N4": {"Vzz_1e21_V_per_m2": -7.65, "asymmetry": 0.48, "Vzz_axis": "at 89° to the line to its nearest atom, an H", "isotope": "14N", "quadrupole_coupling_size_MHz": 3.78, "highest_NQR_line_MHz": 3.29}, "S": {"Vzz_1e21_V_per_m2": 21.3, "asymmetry": 0.61, "isotope": "33S", "quadrupole_coupling_size_MHz": 35.8, "highest_NQR_line_MHz": 19.0}}}, "ground_state": {"method": "r²SCAN+rVV10", "program": "dft", "energy_above_hull_meV_per_atom": 192, "magnetic_order": "none"}, "notes_on_the_results": {"notes": ["By Löwdin's projections, N1's p orbital along the axis of Vzz holds 1.65 electrons, and the two across it 1.16 each on average; N2's p orbital along the axis of Vzz holds 1.57 electrons, and the two across it 1.18 each on average; N3's p orbital along the axis of Vzz holds 1.62 electrons, and the two across it 1.16 each on average. These counts move charge from anions to cations, so they compare only between sites with like neighbours, and to about 0.03 electron. In our tests such counts followed large changes of a gradient, but not always those of about 10%.", "Where the asymmetry is near 1, Vzz's sign and axis say little."]}, "run_times": {"this_property": ["r²SCAN+rVV10 single point with electric field gradients (78 atoms, 60 k-points): 26 s on 16 vCPUs (Intel Xeon).", "r²SCAN+rVV10 single point (78 atoms, 60 k-points): 53 s on 16 vCPUs (Intel Xeon).", "Together these used 21 vCPU-minutes."]}}